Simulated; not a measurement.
{"formula": "GeO2", "space_group": "P3_121", "property": "point defect", "of": {"defect": "interstitial H"}, "method": {"name": "r²SCAN supercell at one k-point, searched from several starting structures in PBEsol, corrected for its size, and set against HSE06's band edges, with the energies of the states that are stable or nearly so from a larger supercell of 162 atoms", "program": "VASP 6.6.1, with our DFT code for the band edges and the permittivity, and pydefect 0.10.1 for the correction", "known_error": "This sort of defect wasn't checked systematically, but donors' levels deeper than 0.1 eV were 0.4 eV from measured ones on average, and anion vacancies' 0.6 eV; formation energies were 0.5 eV off for Schottky and Frenkel pairs, nearly all in halides, and a like calculation of neutral oxygen vacancies was 0.8 eV off; those tests had no larger supercell."}, "notes": ["Charges from +1 to −1 were calculated, in a supercell of 72 atoms whose images lie 10.0 Å apart. There, at one mean-value k-point, away from Γ, VASP relaxed 15 defect structures with PBEsol, and then, with r²SCAN, the best at each charge that the defect held. A relaxation stops, often at its first step in the second functional, once it is predicted to gain under 4 meV more in the first or 8 meV in the second, and that gain is counted. One that runs out of steps may have up to 50 meV left. The size correction (after Kumagai and Oba) uses a static permittivity of 5.9 to 6.0 by axis.", "The remaining notes are on the crystal's structure and ground state.", "A real form can lie above another if it is made at high pressure or temperature. DFT can also misrank two forms, as r²SCAN puts rutile above anatase, and hcp Co above bcc.", "The gap in r²SCAN is typically 20 to 30% too narrow, by our tests."], "caution": "Some of these results are doubtful; see the notes after them.", "values": {"host_band_gap_eV": 5.46, "stable_charges": null, "transition_levels": [{"charges": "+1/0", "above_valence_band_eV": null, "below_conduction_band_eV": null}, {"charges": "0/-1", "above_valence_band_eV": null, "below_conduction_band_eV": null}], "formation_energy_with_fermi_level_at_valence_band_top_eV": {"+1": -2.58, "0": null, "-1": 7.14}, "formation_energy_with_fermi_level_in_mid_gap_eV": 0.16, "growth_for_these_energies": {"favours_the_defect": "most", "chemical_potentials_from_elements_at_0_K_eV": {"H": -0.71}, "in_equilibrium_with": ["H₂ gas at 1000 K and 1 bar"]}, "unpaired_electrons": {"+1": 0, "0": 1, "-1": 0}}, "structure": {"cell": {"a": 4.988, "c": 5.676}, "sites": [["Ge", "3a", 0.4511, 0, "1/3"], ["O", "6c", 0.093, 0.6969, 0.4233]], "relaxed_in": "r²SCAN", "starting_structure": "a measured one from the Crystallography Open Database"}, "ground_state": {"method": "r²SCAN", "program": "our DFT code", "energy_above_hull_meV_per_atom": 58, "magnetic_order": "none"}, "notes_on_the_results": {"notes": ["Aligned by the mean electrostatic potential, HSE06's valence-band top lies 0.86 eV below r²SCAN's, and its conduction-band bottom 0.37 eV above r²SCAN's, whose gap is 4.23 eV with the supercell's settings. Unless it is said below, a deep level stays put while those edges move, so its depth changes by that edge's shift.", "With r²SCAN, VASP also relaxed the states that are stable or nearly so in a larger supercell, of 162 atoms whose images lie 14.3 Å apart, and corrected them likewise. That changed their energies by −0.03 eV at +1, −0.03 eV at 0 with the electron trapped and 0.00 eV at −1. The results include those changes, while the structures, the relaxation that follows a capture and any other state's energy are the first cell's. Counting from the valence-band top, the first cell alone gave (+1/0) at 4.61 eV; (0/−1) unsettled at 5.08 eV. Not all of that is settled.", "The charges' crossing (+1/−1) lies 4.86 eV above the valence-band top.", "At a charge of +1, it has 1 O at 1.05 Å. At a charge of −1, it has 1 Ge at 1.53 Å. At a charge of 0 the defect has the localised electron. 38% of its orbital is on one Ge, with 49% in all on four O nearby. The Ge's 4 bonds to O, of 1.74 to 1.89 Å, lengthen by between 0.07 and 0.36 Å.", "The following capture's numbers are only for information, and aren't settled, since the energy of one of its two charges isn't. At a charge of 0 the defect can capture a hole from the valence-band top, which frees 4.61 eV. The atoms then move, by 4.3 amu^½ Å in mass-weighted distance, and give 1.79 eV to phonons, so the emission peaks at 2.82 eV. Of that relaxation, 0.28 eV is the correction for the cell's size, mostly for the ions' polarisation beyond it. The motion and its forces are only those within the cell. By the forces that set off that motion, the phonons' mean energy is 69 meV, and so the Huang–Rhys factor is 26. That makes the band 0.83 eV wide at half its height in the cold, and 0.89 eV at 300 K. The two states' parabolas cross 1.1 eV up, which is the classical barrier to capture without light. Any error in HSE06's gap passes into these energies.", "At a charge of 0 the electron is loosely trapped. In our tests such ones came out up to 1.1 eV deeper than in HSE06, so that charge's energy and levels aren't settled.", "These numbers aren't settled, and are only for information. The charges that came out stable are +1, 0 and −1. With the Fermi level at the valence-band top, the formation energy came out at 2.03 eV at a charge of 0. A localised carrier's energy is from an orbital of the distorted cell without it, and moves with its band edge from r²SCAN to HSE06. Counted from the valence-band top, the runs put the level (+1/0) at 4.61 eV and the level (0/−1) at 5.11 eV.", "H₂ is taken as no richer than at 1000 K and 1 bar, and all else is at 0 K. Steam and hydrogen's other gaseous compounds are counted only as solids at 0 K, so in a crystal that hydrogen reduces easily the true formation energy is higher. With the Fermi level less than 2.58 eV above the valence-band top its energy is below zero, so it would form until it had pushed the Fermi level back.", "Only the nearest neighbours are listed, so longer bonds may be left out. HSE06 often makes so wide a gap too narrow, by a few tenths of an eV or, in the widest, by over 2 eV, so levels may lie further from one edge or both than is given, and one just inside the true gap may be missed. The edges' error also passes into the formation energies of charged states, and of those with a shallow or localised carrier.", "The remaining notes are on the crystal's structure and ground state.", "The crystal lies 58 meV per atom above another structure of this formula, one from the Materials Project in space group P4_2/mnm."]}, "run_times": {"this_property": ["Our DFT code, r²SCAN single point (9 atoms, 100 k-points): 4 s on 4 vCPUs (AMD EPYC).", "Our DFT code, HSE06 single point with band energies (9 atoms, 4×4×4 k-mesh, bands at 3 k-points): 20 s on 16 vCPUs (AMD EPYC).", "Our DFT code, r²SCAN single point with band energies (9 atoms, 144 k-points, bands at 4 k-points): 5 s on 4 vCPUs (AMD EPYC).", "Our DFT code, r²SCAN DFPT Γ-point phonons, permittivity and Born charges with their ground state (9 atoms, 100 k-points, 100-point k-mesh for the density and further k-points of its own for the field's response): 9 s on 16 vCPUs (AMD EPYC).", "pydefect, finite-size charge corrections, 22 runs: 2 to 6 s each on 4 vCPUs (AMD EPYC), summing to 62 s.", "Its runs, timed or not, include those on the perfect crystal, and any on an element, but not those behind its hull of competing phases."]}}